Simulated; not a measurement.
{"formula": "Cs2NaCrCl6", "space_group": "Fm-3m", "property": "effective masses", "method": {"name": "r²SCAN+U+rVV10 without spin–orbit coupling or phonons, as the bare bands' conductivity masses, averaged over each edge's carriers at 300 K", "program": "The DFT code and BoltzTraP2 26.3.1"}, "notes": ["The distance to the next band is the least at one k-point, among the states within 0.1 eV of the edge.", "The masses are averaged over magnetic domains.", "The moments are held in their order, which a real crystal may have lost at 300 K. Another order, even of nearly the same energy, can halve or double a heavy mass.", "These masses can depend strongly on the U, and with the same U two codes differed by a quarter in one of our tests. Real carriers in such a crystal may hop as small polarons, which are left out.", "The remaining notes are on the crystal's structure and ground state.", "In our tests on five chlorides and bromides, the gap in r²SCAN with a U was up to 1.5 eV too narrow.", "r²SCAN+U+rVV10 can choose the wrong magnetic order, or give one to a crystal that really has none."], "caution": "Some of these results are doubtful; see the notes after them.", "values": {"electron_mass_mₑ": 1.8, "electron_density_of_states_mass_mₑ": 2.0, "effective_density_of_conduction_states_at_300_K_per_cm3": 7.3e+19, "distance_to_the_next_conduction_band_of_its_spin_eV": 0.17, "hole_mass_mₑ": 3.1, "hole_density_of_states_mass_mₑ": 8.3, "effective_density_of_valence_states_at_300_K_per_cm3": 6e+20, "distance_to_the_next_valence_band_of_its_spin_eV": 0.0}, "structure": {"cell": {"a": 10.213}, "sites": [["Cs", "8c", 0.25, 0.25, 0.25], ["Na", "4a", 0, 0, 0], ["Cr", "4b", 0.5, 0.5, 0.5], ["Cl", "24e", 0.2683, 0, 0]], "relaxed_in": "r²SCAN+U+rVV10 (U = 1 eV on Cr)", "starting_structure": "a calculated one from the Materials Project"}, "ground_state": {"method": "r²SCAN+U+rVV10", "program": "dft", "energy_above_hull_meV_per_atom": 0, "magnetic_order": "antiferromagnetic"}, "notes_on_the_results": {"notes": ["The magnetic cell is twice as large as the crystal's primitive cell. That folds the bands, so the next band can be the same one, brought from another wavevector.", "The remaining notes are on the crystal's structure and ground state.", "The spins lie 7.2 Å or more apart and hardly couple, so they would be paramagnetic at all but the lowest temperatures."], "on_the_method": {"known_error": "We have no test on magnets or on bands as narrow as its holes', whose masses depend strongly on the functional and the U, and whose real carriers often hop as small polarons."}}, "run_times": {"this_property": ["r²SCAN+U+rVV10 single point with band energies, 5 runs (20 atoms, 108 k-points, spin-polarised): from 29 s (bands at 18 k-points) to 72 s (bands at 320 k-points) on 16 vCPUs, summing to 4.2 min.", "BoltzTraP2, band interpolation and Boltzmann transport (20 atoms, 30 bands, 335 irreducible k-points): 6 s on 4 vCPUs (Intel Xeon).", "Together these used 68 vCPU-minutes."]}}